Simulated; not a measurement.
{"formula": "C12H20N2O2S", "space_group": "P2_1", "property": "effective masses", "method": {"name": "r²SCAN+rVV10 without spin–orbit coupling or phonons, as the bare bands' conductivity masses, averaged over each edge's carriers at 300 K", "program": "The DFT code and BoltzTraP2 26.3.1"}, "notes": ["A carrier's mass is the harmonic mean over directions.", "The distance to the next band is the least at one k-point, among the states within 0.1 eV of the edge.", "Values are capped at 50 mₑ. A heavier mass is only rough, and the interpolation's noise can make it far too light.", "Coordinates of k are in the reciprocal axes of the conventional cell.", "The remaining notes are on the crystal's structure and ground state.", "In a crystal of molecules, the gap in r²SCAN+rVV10 was typically 35 to 45% narrower than by G₀W₀ in our tests."], "structure": {"cell": {"a": 5.117, "b": 8.435, "c": 15.588, "beta": 95.67}, "sites": [["C", "2a", 0.0339, 0, 0.0812], ["C", "2a", 0.0284, 0.5604, 0.7625], ["C", "2a", 0.0678, 0.1234, 0.1533], ["C", "2a", 0.0583, 0.1178, 0.5396], ["C", "2a", 0.0758, 0.7825, 0.1915], ["C", "2a", 0.1114, 0.9052, 0.2635], ["C", "2a", 0.1744, 0.8464, 0.109], ["C", "2a", 0.1861, 0.7628, 0.6671], ["C", "2a", 0.2573, 1.0042, 0.5842], ["C", "2a", 0.2546, 0.8496, 0.882], ["C", "2a", 0.4188, 0.0857, 0.6585], ["C", "2a", 0.4257, 0.932, 0.5194], ["H", "2a", 0.0482, 0.5621, 0.5166], ["H", "2a", 0.0824, 0.653, 0.4159], ["H", "2a", 0.0346, 0.8622, 0.3222], ["H", "2a", 0.1087, 0.0484, 0.0234], ["H", "2a", 0.133, 0.2526, 0.8216], ["H", "2a", 0.1437, 0.7595, 0.057], ["H", "2a", 0.1564, 0.223, 0.5181], ["H", "2a", 0.1763, 0.4773, 0.9344], ["H", "2a", 0.1989, 0.2192, 0.3186], ["H", "2a", 0.1774, 0.6726, 0.2114], ["H", "2a", 0.2404, 0.5401, 0.7736], ["H", "2a", 0.2763, 0.1543, 0.1664], ["H", "2a", 0.2925, 0.1236, 0.7072], ["H", "2a", 0.3208, 0.9305, 0.28], ["H", "2a", 0.3046, 0.8584, 0.4737], ["H", "2a", 0.3869, 0.8672, 0.1193], ["H", "2a", 0.415, 0.3616, 0.4488], ["H", "2a", 0.4297, 0.5079, 0.3111], ["H", "2a", 0.4884, 0.6909, 0.3659], ["H", "2a", 0.4909, 0.527, 0.5169], ["O", "2a", 0.0868, 0.8833, 0.6177], ["O", "2a", 0.42, 0.7319, 0.6831], ["N", "2a", 0.0128, 0.178, 0.3048], ["N", "2a", 0.0685, 0.7659, 0.8725], ["S", "2a", 0.4906, 0.9711, 0.8987]], "relaxed_in": "r²SCAN+rVV10", "starting_structure": "a measured one from the Crystallography Open Database"}, "values": {"electron_mass_mₑ": 3.7, "electron_masses_by_direction_mₑ": {"along a": 1.3, "along b": 24, "normal to the ab plane": "over 50"}, "electron_density_of_states_mass_mₑ": 6.2, "effective_density_of_conduction_states_at_300_K_per_cm3": 3.8e+20, "conduction_bottom_at": "zone-boundary point k = (0.5, 0, −0.5)", "distance_to_the_next_conduction_band_eV": 0.0, "hole_mass_mₑ": 9.0, "hole_masses_by_direction_mₑ": {"along a": 3.8, "along b": 15, "normal to the ab plane": "over 50"}, "hole_density_of_states_mass_mₑ": 10, "effective_density_of_valence_states_at_300_K_per_cm3": 8e+20, "valence_top_at": "near k = (0.5, 0.39, 0)", "distance_to_the_next_valence_band_eV": 0.0}, "ground_state": {"method": "r²SCAN+rVV10", "program": "dft", "energy_above_hull_meV_per_atom": 127, "magnetic_order": "none"}, "notes_on_the_results": {"notes": ["Electrons, whose edge lies at the zone-boundary point k = (0.5, 0, −0.5): 1.31 mₑ along a, 23.5 along b and 2700 normal to the ab plane, with a harmonic mean of 3.72. Their density-of-states mass, with all bands and valleys, is 6.16 mₑ. At the edge's own wavevector, the next band lies 0.06 eV higher. Among the states within 0.1 eV of the edge, that vertical distance falls to zero.", "Holes, whose edge lies at a point near k = (0.5, 0.39, 0): 3.83 mₑ along a, 14.6 along b and 480 normal to the ab plane, with a harmonic mean of 9.05. Their density-of-states mass, with all bands and valleys, is 10.1 mₑ. At the edge's own wavevector, the next band lies 0.02 eV lower. Among the states within 0.1 eV of the edge, that vertical distance falls to zero."], "on_the_method": {"known_error": "We have no test on crystals of molecules or on bands as narrow as its electrons' and holes', whose masses depend strongly on the functional, and whose real carriers often hop as small polarons."}}, "run_times": {"this_property": ["r²SCAN+rVV10 single point with band energies, 6 runs (74 atoms, 16 k-points): from 20 s (bands at 1 k-point) to 3.5 min (bands at 320 k-points) on 16 vCPUs (Intel Xeon), summing to 12 min.", "BoltzTraP2, band interpolation and Boltzmann transport (74 atoms, 7 bands, 425 irreducible k-points): 3 s on 4 vCPUs (Intel Xeon).", "Together these used 3.2 vCPU-hours."]}}